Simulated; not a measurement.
{"formula": "Li5Mn3O8", "space_group": "P1", "property": "magnetic ordering temperature, exchange couplings and magnons", "method": {"name": "r²SCAN+U (U = 1.7 eV on Mn) fit to collinear orders' energies, with a classical Monte Carlo", "program": "The DFT code and UppASD 6.0.2", "known_error": "On oxides and fluorides with a U it was mostly too low, and came within a quarter of the measured ordering temperature for 7 of 9 in our first test but only 1 of 11 in a second, where it gave 0.1 to 2 times the measured one, and it was far too high for a ferromagnetic iodide."}, "notes": ["These values belong to the calculated collinear order, which may well not be the real one, and another order would have others.", "The couplings are from the energies of collinear orders, with the relaxed crystal held. 25 runs were made, in cells of up to 32 atoms. The k-meshes have 32 to 64 points.", "The Curie–Weiss temperature is much rougher than an ordering temperature, and can have the wrong sign where couplings compete.", "A coupling's neighbours are the number of such pairs that an atom of its first site has, on average.", "With a U the couplings and magnons may still be too strong. Classical spins order too low, which can hide that in the temperature.", "An element's sites are numbered as they come in the structure.", "The remaining notes are on the crystal's structure and ground state.", "In our tests on oxides, the gap in r²SCAN with a U missed measured ones by 0.5 eV on average, and was about as often too wide as too narrow.", "r²SCAN+U can choose the wrong magnetic order, or give one to a crystal that really has none."], "caution": "Some of these results are doubtful; see the notes after them.", "values": {"neel_temperature_K": null, "mean_field_temperature_K": null, "curie_weiss_temperature_K": 44, "model_keeps_the_order": null, "magnon_bandwidth_meV": null, "mean_spins_with_what_they_induce_μB": {"Mn1": 3.0, "Mn2": 4.0, "Mn3": 3.0}, "chief_couplings": [{"pair": "Mn1–Mn2", "distance_Å": 2.84, "neighbours": 1, "spins": "opposed", "J_meV": -13.5}, {"pair": "Mn1–Mn2", "distance_Å": 2.93, "neighbours": 1, "spins": "parallel", "J_meV": 12.7}, {"pair": "Mn1–Mn2", "distance_Å": 4.94, "neighbours": 1, "spins": "parallel", "J_meV": 0.7}, {"pair": "Mn2–Mn3", "distance_Å": 2.85, "neighbours": 1, "spins": "parallel", "J_meV": 4.8}, {"pair": "Mn2–Mn3", "distance_Å": 3.0, "neighbours": 1, "spins": "parallel", "J_meV": 5.2}, {"pair": "Mn1–Mn3", "distance_Å": 2.85, "neighbours": 1, "spins": "parallel", "J_meV": 2.6}, {"pair": "Mn1–Mn3", "distance_Å": 2.89, "neighbours": 1, "spins": "opposed", "J_meV": 4.2}, {"pair": "Mn2–Mn2", "distance_Å": 5.0, "neighbours": 2, "spins": "opposed", "J_meV": 0.8}]}, "structure": {"cell": {"a": 4.915, "b": 4.999, "c": 5.846, "alpha": 91.32, "beta": 91.3, "gamma": 108.51}, "sites": [["Li", "1a", 0, 0, 0], ["Li", "1a", -0.0009, 0.493, 0.7628], ["Li", "1a", 0.0022, 0.0053, 0.5312], ["Li", "1a", 0.4828, 0.9887, 0.7776], ["Li", "1a", 0.5112, 0.0043, 0.2616], ["Mn", "1a", 0.0061, 0.51, 0.2577], ["Mn", "1a", 0.5002, 0.5019, 0.5167], ["Mn", "1a", 0.5009, 0.499, 0.0037], ["O", "1a", 0.2515, 0.7334, 0.4949], ["O", "1a", 0.2535, 0.7212, 0.0289], ["O", "1a", 0.2658, 0.2902, 0.2543], ["O", "1a", 0.2664, 0.2533, 0.7848], ["O", "1a", 0.7126, 0.7245, 0.7727], ["O", "1a", 0.7522, 0.2805, 0.025], ["O", "1a", 0.7682, 0.2908, 0.4846], ["O", "1a", 0.7679, 0.7388, 0.2386]], "relaxed_in": "r²SCAN+U (U = 1.7 eV on Mn)", "starting_structure": "a calculated one from the Alexandria database"}, "ground_state": {"method": "r²SCAN+U", "program": "dft", "energy_above_hull_meV_per_atom": 30, "magnetic_order": "antiferromagnetic"}, "notes_on_the_results": {"notes": ["They are fitted to E = −Σ J e·e over pairs of unit vectors, so a positive J favours parallel spins. There are 16 couplings, out to 5.0 Å, which take in those of longer bonds. Of the couplings, 8 are too small to tell from none, and taken as none. The fit misses the energies by 0.42 meV per spin, where those energies span 24 meV per spin. With only 8 of the couplings it misses by 0.53, so the others may be standing in for something else, and the results are rough.", "All of one atom's couplings add up to: Mn1 +25.2, Mn2 +35.2, Mn3 +8.50 meV. In such a sum each counts as positive where it favours this order. In the model, parallel spins lie 5.6 meV per spin above this order, with the structure held.", "Cooled in UppASD, the model ends in another collinear order, 0.55 meV per spin below this order. That gain is 4.6% of the cooled state's energy. In that state the Mn2–Mn2 pairs at 5.00 Å that are opposed in this order have a mean cosine of +1.00. The gain is under twice what the fit misses its own energies by, so it doesn't show which state is really lower.", "In a classical Monte Carlo (UppASD) the cooled state orders at 41 K, against 112 K in mean field. Since that state isn't the collinear order that was calculated, neither of its temperatures is given as a value.", "With the same couplings, quantum spins that all had one S would have mean-field and Curie–Weiss temperatures (S + 1)/S times as large as these classical ones. But the model's moments differ in size, and if the real spins do too, no such factor holds."]}, "run_times": {"this_property": ["r²SCAN+U single point, 21 runs (32 atoms, spin-polarised): from 9 s (36 k-points) to 46 s (40 k-points) on 16 vCPUs, summing to 9.4 min.", "r²SCAN+U single point, 4 runs (16 atoms, 64 k-points, spin-polarised): 43 to 47 s each on 4 vCPUs (Intel Xeon), summing to 3.0 min.", "UppASD, classical Heisenberg Monte Carlo temperature scan with the model's ground state (6 spins and 16 couplings per cell, supercells of some thousands of spins): 23 s on 16 vCPUs (Intel Xeon).", "Together these used 2.8 vCPU-hours."]}}